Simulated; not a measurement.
{"formula": "Rb2ThI4Br2", "space_group": "C2/m", "property": "effective masses", "method": {"name": "r²SCAN+rVV10 without spin–orbit coupling or phonons, as the bare bands' conductivity masses, averaged over each edge's carriers at 300 K", "program": "The DFT code and BoltzTraP2 26.3.1"}, "notes": ["A carrier's mass is the harmonic mean over directions.", "The distance to the next band is the least at one k-point, among the states within 0.1 eV of the edge.", "In reality an actinide's 5f bands are much changed by spin–orbit coupling and by correlation, which are left out, so the figures for any edge that is made of them are only a rough guide.", "Coordinates of k are in the reciprocal axes of the conventional cell.", "The remaining notes are on the crystal's structure and ground state.", "The gap of a halide in r²SCAN+rVV10 is typically 25 to 35% too narrow, by our tests.", "With spin–orbit coupling a gap in r²SCAN+rVV10 is usually too narrow, so it needn't be nearer the real one than the gap without."], "caution": "Some of these results are doubtful; see the notes after them.", "structure": {"cell": {"a": 13.784, "b": 8.373, "c": 8.479, "beta": 128.48}, "sites": [["Rb", "4i", 0.2487, 0, 0.7714], ["Th", "2a", 0, 0, 0], ["I", "8j", 0.0408, 0.2571, 0.2947], ["Br", "4i", 0.2541, 0, 0.184]], "relaxed_in": "r²SCAN+rVV10", "starting_structure": "a calculated one from the Alexandria database"}, "values": {"electron_mass_mₑ": 4.4, "electron_masses_by_direction_mₑ": {"along b": 3.0, "at 3° from c": 3.9, "at 3° from the normal to the bc plane": 12}, "electron_density_of_states_mass_mₑ": 4.4, "effective_density_of_conduction_states_at_300_K_per_cm3": 2.3e+20, "conduction_bottom_at": "Γ", "distance_to_the_next_conduction_band_eV": 0.0, "hole_mass_mₑ": 1.2, "hole_masses_by_direction_mₑ": {"along b": 0.69, "along c": 1.1, "normal to the bc plane": 18}, "hole_density_of_states_mass_mₑ": 2.1, "effective_density_of_valence_states_at_300_K_per_cm3": 7.7e+19, "valence_top_at": "Γ", "distance_to_the_next_valence_band_eV": 0.12}, "ground_state": {"method": "r²SCAN+rVV10", "program": "dft", "energy_above_hull_meV_per_atom": 15, "magnetic_order": "none"}, "notes_on_the_results": {"notes": ["With spin–orbit coupling the conduction bottom is at a point near k = (0.17, 0, 0.08), so the electrons' masses may differ from these.", "With spin–orbit coupling the valence top is at a point near k = (0.33, 0, 0), so the holes' masses may differ from these."], "on_the_method": {"known_error": "We have no test on bands as narrow as its electrons', whose masses depend strongly on the functional, and whose real carriers often hop as small polarons."}}, "run_times": {"this_property": ["r²SCAN+rVV10 single point with band energies, 5 runs (9 atoms, 3×3×3 k-mesh): from 9 s (bands at 39 k-points) to 39 s (bands at 320 k-points) on 16 vCPUs (Intel Xeon), summing to 2.1 min.", "r²SCAN+rVV10 single point with band energies (9 atoms, 3×3×3 k-mesh, bands at 1 k-point): 11 s on 4 vCPUs (Intel Xeon).", "BoltzTraP2, band interpolation and Boltzmann transport (9 atoms, 14 bands, 506 irreducible k-points): 10 s on 4 vCPUs (AMD EPYC).", "Together these used 34 vCPU-minutes."]}}